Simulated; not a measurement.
{"formula": "BaIr3Si7", "space_group": "R-3c", "property": "optical response and colour of a metal", "method": {"name": "r²SCAN", "program": "dft", "known_error": "In our tests on 21 metals, its reflectance near 633 nm missed the measured one by 4 percentage points in the median, but by 19 to 28 in copper, TiN and AuAl₂, and in an earlier test by 38 in VN."}, "notes": ["The spectrum is that of independent particles, without local fields or spin–orbit coupling. The free electrons' damping isn't calculated, but taken as 0.1 eV. The transitions between bands are smeared by 0.1 eV, and their lifetimes, which would smooth peaks and dips, are left out.", "A reflectance is a flat surface's at normal incidence, and the colour is that of its mirror reflection in daylight. They and ε are means over polarisations. The film is free-standing and has that mean ε, and the sunlight is AM1.5G. The sphere is far smaller than the wavelength, and a value for a range is a mean over photon energy.", "The lowest plasmon is taken as the first energy at which ε₁ rises through zero with an ε₂ under 2, or under 5 if that zero is sharp. The strongest peak of energy loss can lie far higher. Over 8 eV ε₁ often grazes zero, so the plasmon can be many eV wide, and another zero could have counted. Its energy hasn't been tested against measurement."], "values": {"unscreened_plasma_energy_of_free_electrons_eV": 1.84, "least_unscreened_plasma_energy_over_polarisations_eV": 1.63, "polarisation_of_plasmon_and_onset": "along c", "lowest_plasmon_eV": 21.52, "interband_onset_eV": null, "reflectance_percent": {"450 nm": 47, "550 nm": 45, "633 nm": 43, "650 nm": 43}, "permittivity_at_633_nm": {"ε1": 14, "ε2": 13}, "interband_ε2": {"0.5 eV": 27, "0.75 eV": 19, "1 eV": 16, "1.25 eV": 11, "1.5 eV": 13, "2 eV": 13, "3 eV": 19, "5 eV": 16}, "colour_CIELAB": {"L*": 72, "a*": -1, "b*": -3, "C*": 3}, "sunlight_absorbed_by_an_opaque_piece_percent": 55, "daylight_through_a_10_nm_film_percent": 27, "width_of_hyperbolic_range_eV": 0.0, "absorption_of_a_small_sphere_in_water_um2_per_um3": {"400 to 700 nm": 7.1, "700 to 1350 nm": 3.6}, "mean_interband_ε2_from_800_to_2500_nm": 16}, "structure": {"cell": {"a": 7.753, "c": 20.472}, "sites": [["Ba", "6b", 0, 0, 0], ["Ir", "18e", 0.316, 0, 0.25], ["Si", "6a", 0, 0, 0.25], ["Si", "36f", 0.0109, 0.1972, 0.1388]], "relaxed_in": "r²SCAN", "starting_structure": "a calculated one from the Alexandria database"}, "ground_state": {"method": "r²SCAN", "program": "dft", "energy_above_hull_meV_per_atom": 121, "magnetic_order": "none"}, "notes_on_the_results": {"notes": ["The free electrons' plasma energy is 1.84 eV (1.6 across c and 2.2 along c). The plasmon is given for light polarised along c, where the crystal conducts best. That polarisation's ε₁ first rises through zero at 0.34 eV, but with an ε₂ of 24 that is too damped to count as a plasmon. The lowest zero that is sharp, or has little loss, is the plasmon at 21.52 eV.", "Up to 8 eV, the mean ε₂ of the transitions between bands has local peaks of 27 at 0.5 eV and 19 at 3.0 eV. For light polarised along c, the ε₂ of the transitions between bands is already over 1 at 0.3 eV, the lowest energy that is looked at, so no onset is given. A clear window, in which it stays under 1 just above the plasmon, is looked for only where the plasmon lies under 5 eV.", "At 633 nm, depending on the polarisation, it reflects 42% across c and 44% along c, a contrast of 2 points.", "The absorption of a small sphere of it in water has no strong, clear peak between 0.5 and 5 eV, but rises to 32 μm² per μm³ by 5 eV. The sphere's plasmon needs ε₁ near −3.5 and a small ε₂.", "From 5.43 eV to 5.94 eV, ε₁ is negative for one polarisation and positive for another, and that is the widest of several such stretches. But to count as hyperbolic it has to be larger in size than ε₂ in both, and no such range is 0.05 eV wide. Within that stretch it comes nearest at 5.80 eV, where ε is −1.9 + 13i across c and 1.3 + 13i along c."]}, "run_times": {"this_property": ["r²SCAN single point with independent-particle optics (22 atoms, 6×6×6 k-mesh, 236 bands, k·p interpolation between the k-points): 74 s on 16 vCPUs (Intel Xeon)."]}}